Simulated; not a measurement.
{"formula": "Sr3CaTe4", "space_group": "Cmmm", "property": "electric field gradients and quadrupole couplings", "method": {"name": "r²SCAN+rVV10", "program": "dft", "known_error": "In our tests on 74 crystals, 83 quadrupole couplings of various elements lay typically 10% from the measured ones, and within 25% four times in five, though small ones can be far off."}, "notes": ["The gradients are for atoms at rest. Vzz is the tensor's principal value of largest size. A coupling is the size of eQVzz/h, for the isotope's tabulated quadrupole moment Q (Stone, IAEA, INDC(NDS)-0833, 2021). A site's number counts its element's sites in the structure's order.", "Spin–orbit coupling is left out, which can move the gradients at and beside Te. In our tests it moved some heavy elements' by next to nothing, and Bi's in Bi₂Se₃ by over half.", "The remaining notes are on the crystal's structure and ground state.", "The gap in r²SCAN+rVV10 is typically 20 to 30% too narrow, by our tests.", "With spin–orbit coupling a gap in r²SCAN+rVV10 is usually too narrow, so it needn't be nearer the real one than the gap without."], "caution": "Some of these results are doubtful; see the notes after them.", "structure": {"cell": {"a": 9.32, "b": 13.178, "c": 4.659}, "sites": [["Sr", "2a", 0, 0, 0], ["Sr", "4f", 0.25, 0.25, 0.5], ["Ca", "2b", 0.5, 0, 0], ["Te", "4h", 0.2584, 0, 0.5], ["Te", "4i", 0, 0.2543, 0]], "relaxed_in": "r²SCAN+rVV10", "starting_structure": "a calculated one from the Alexandria database"}, "values": {"sites": {"Sr1": {"Vzz_1e21_V_per_m2": 0.197, "asymmetry": 0.81, "isotope": "87Sr", "quadrupole_coupling_size_MHz": 1.45, "highest_NQR_line_MHz": 0.229}, "Sr2": {"Vzz_1e21_V_per_m2": 0.31, "asymmetry": 0.92, "isotope": "87Sr", "quadrupole_coupling_size_MHz": 2.3, "highest_NQR_line_MHz": 0.355}, "Ca": {"Vzz_1e21_V_per_m2": 0.093, "asymmetry": 0.45, "Vzz_axis": "along a", "isotope": "43Ca", "quadrupole_coupling_size_MHz": 0.091, "highest_NQR_line_MHz": 0.019}, "Te1": {"Vzz_1e21_V_per_m2": -3.75, "asymmetry": 0.04}, "Te2": {"Vzz_1e21_V_per_m2": 3.73, "asymmetry": 0.0}}}, "ground_state": {"method": "r²SCAN+rVV10", "program": "dft", "energy_above_hull_meV_per_atom": 8, "magnetic_order": "none"}, "notes_on_the_results": {"notes": ["Where the asymmetry is near 1, Vzz's sign and axis say little."]}, "run_times": {"this_property": ["r²SCAN+rVV10 single point with electric field gradients (8 atoms, 128 k-points): 19 s on 4 vCPUs (AMD EPYC)."]}}